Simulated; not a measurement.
{"material": "Pm-3m LuPd(110) on P-6m2 TaN(10-10)", "family": "joints between two conductors", "design": {"substrate": "TaN P-6m2", "film": "LuPd", "fit": 1}, "method": "One abrupt interface between two stoichiometric slabs in vacuum, at 0 K, with the film strained to the substrate. Each crystal was relaxed beforehand in r²SCAN+rVV10 in VASP. The learned potential PET-MAD ranked its faces and endings, and with D3 chose the arrangement, and but for a ferromagnet set the film's thinning and inner displacements and each slab's far face, which DFT holds as they are. r²SCAN+rVV10 in our DFT code (PAW, 480 eV, dipole correction) relaxed up to 6 Å on each side of the interface, and the same atoms of each slab alone, for up to three pairs of endings. The values are those of the pair with the highest work of separation less what its two cuts cost in the potential.", "check_against_measurements": {"summary": "The works were compared with published values for 30 pairs. The 6 pairs of solid elements, whose values rest on estimated surface energies, were 0.27 J/m² off (root mean square), but the 24 of a metal on a carbide, nitride or boride, mostly measured as liquid drops and then raised by 28% (the median by which the solid metals' calculated surface energies exceed their liquids' measured surface tensions), were 1.3 J/m² too high on average, and their differences hardly beat predicting none (1.15 against 1.26 J/m²). The work functions of 41 faces, nearly all of elements, were 0.31 eV off, and 0.11 eV too low on average. Works between other compounds, and the distance, are unchecked. About a fifth of the library was added after this comparison: most of its magnets, ordered alloys and semimetals, every crystal of over 24 atoms, and those with Pr, Nd or a noble gas.", "properties": {"work of separation": {"bar": "missed, with an error in a change of 1.18 J/m², against a bar of 0.45 and 1.44 for predicting no change", "least_change_taken_as_resolved": "1.45 J/m²"}, "contact potential": {"bar": "missed, with an error in a change of 0.41 eV, against a bar of 0.30 and 0.82 for predicting no change", "least_change_taken_as_resolved": "0.45 eV"}}}, "known_limit": "Where our DFT code holds a lanthanide's 4f shell in the core, it uses pslibrary's PAW files with an added f projector. That projector was set by agreement with VASP, so a repeat in VASP isn't wholly independent.", "warnings": ["The 4f electrons of Lu are held in the core, as for a trivalent atom.", "Nothing tests whether the two crystals would react, or whether this interface could be grown. Other faces, endings or oxygen contents can give very different values."], "substrate": {"formula": "TaN", "space_group": "P-6m2", "lattice_lengths_A": [2.931, 2.931, 2.881], "face": "(10-10)", "cells_in_the_ending": 1, "outer_planes_before_relaxing": "N, Ta at 0.8 Å, N at 2.5 Å", "bare_work_function_eV": 5.48}, "film": {"formula": "LuPd", "space_group": "Pm-3m", "lattice_lengths_A": [3.395, 3.395, 3.395], "face": "(110)", "cells_in_the_ending": 1, "outer_planes_before_relaxing": "LuPd, LuPd at 2.4 Å", "bare_work_function_eV": 3.52}, "fit": "3 cells of LuPd(110) on 6 of TaN(10-10), with [1-11] along [1-210], in 50.7 Å² and 90 atoms; the film is strained by +3.9% and −0.3% in the plane and −1.7% along its normal", "values": {"work_of_separation_J_per_m2": 2.56, "shortest_distance_across_A": 2.18, "contact_potential_eV": -1.96}, "standard_errors": {}, "definitions": {"work_of_separation_J_per_m2": "The energy to part the interface into two relaxed slabs, with the film still strained.", "shortest_distance_across_A": "The shortest distance between an atom of the substrate and one of the film.", "contact_potential_eV": "The film's work function less the substrate's, on the bare faces that join."}, "search": ["the learned potential PET-MAD, with D3's dispersion, relaxed 32 placings, and has a work of separation of 2.64 J/m² for this one", "TaN ends, before relaxing and in one cell of its face, in N, Ta at 0.8 Å, N at 2.5 Å", "LuPd ends, before relaxing and in one cell of its face, in LuPd, LuPd at 2.4 Å"], "other_endings": [], "bonding": "shortest distance across 2.18 Å (Lu–N, the film's atom first); contacts within 1.17 times their covalent radii and 0.7 Å of both atoms' shortest: Lu–N 7.9 per nm² at 2.18–2.46 Å, Pd–N 3.9 per nm² at 2.18 Å, Pd–Ta 3.9 per nm² at 3.20–3.23 Å", "structure": {"cell_A": [[0.0, 5.861, 0.0], [-8.642, 0.0, 0.0], [0.0, 0.0, 35.84]], "symbols": "Ta N Ta N Ta N Ta N Ta N Ta N Ta N Ta N Ta N Ta N Ta N Ta N Ta N Ta N Ta N Ta N Ta N Ta N Ta N Ta N Ta N Ta N Ta N Ta N Ta N Ta N Ta N Ta N Ta N Ta N Lu Pd Lu Pd Lu Pd Lu Pd Lu Pd Lu Pd Lu Pd Lu Pd Lu Pd Lu Pd Lu Pd Lu Pd Lu Pd Lu Pd Lu Pd", "substrate_atoms": 60, "positions_from_the_learned_potential_A": [[-5.76, 2.93, 6.71], [-4.32, 1.47, 7.54], [-5.76, 1.47, 9.23], [-4.32, 5.86, 10.08], [-5.76, 2.93, 11.76], [-4.32, 1.47, 12.61], [-5.76, 1.47, 14.31], [-4.31, 5.86, 15.13], [-5.75, 5.86, 16.85], [-4.31, 1.47, 17.58], [-5.76, 0.0, 6.71], [-4.32, 4.4, 7.54], [-5.76, 4.4, 9.23], [-4.32, 2.93, 10.08], [-5.76, 5.86, 11.76], [-4.32, 4.4, 12.61], [-5.76, 4.39, 14.31], [-4.34, 2.93, 15.13], [-5.77, 2.91, 16.9], [-4.32, 4.36, 17.55], [-2.88, 2.93, 6.71], [-1.44, 1.47, 7.54], [-2.88, 1.47, 9.23], [-1.44, 5.86, 10.08], [-2.88, 2.93, 11.76], [-1.44, 1.47, 12.61], [-2.88, 1.46, 14.3], [-1.45, 0.0, 15.13], [-2.88, 0.0, 16.89], [-1.44, 1.5, 17.55], [-2.88, 0.0, 6.71], [-1.44, 4.4, 7.54], [-2.88, 4.4, 9.23], [-1.44, 2.93, 10.08], [-2.88, 5.86, 11.76], [-1.44, 4.4, 12.61], [-2.88, 4.4, 14.3], [-1.43, 2.93, 15.13], [-2.88, 2.93, 16.82], [-1.45, 4.39, 17.57], [-8.64, 2.93, 6.71], [-7.2, 1.47, 7.54], [-8.64, 1.47, 9.23], [-7.2, 5.86, 10.08], [0.0, 2.93, 11.76], [-7.2, 1.47, 12.61], [-8.64, 1.47, 14.31], [-7.2, 5.86, 15.13], [-0.01, 0.0, 16.85], [-7.21, 1.41, 17.64], [-8.64, 0.0, 6.71], [-7.2, 4.4, 7.54], [-8.64, 4.4, 9.23], [-7.2, 2.93, 10.08], [0.0, 5.86, 11.76], [-7.2, 4.4, 12.61], [-8.64, 4.39, 14.31], [-7.2, 2.93, 15.16], [-8.63, 2.95, 16.9], [-7.19, 4.45, 17.64], [-4.33, 3.92, 29.13], [-4.33, 0.98, 28.89], [-2.88, 0.01, 26.71], [-5.77, 4.9, 26.84], [-4.32, 3.93, 24.4], [-4.32, 1.0, 24.4], [-2.89, 0.03, 22.1], [-5.77, 4.98, 21.97], [-4.25, 4.06, 19.7], [-4.39, 1.08, 19.78], [-7.21, 0.01, 29.13], [-7.22, 2.94, 28.89], [-5.77, 1.97, 26.71], [-0.01, 0.99, 26.84], [-7.2, 0.02, 24.4], [-7.2, 2.95, 24.4], [-5.77, 2.01, 22.08], [-8.61, 0.97, 21.97], [-7.2, 0.02, 19.62], [-7.23, 2.95, 19.85], [-1.45, 1.97, 29.13], [-1.45, 4.89, 28.89], [-0.0, 3.92, 26.71], [-2.89, 2.94, 26.84], [-1.44, 1.97, 24.4], [-1.44, 4.9, 24.4], [-0.0, 3.92, 22.08], [-2.87, 2.96, 22.03], [-1.51, 1.81, 19.7], [-1.41, 4.77, 19.78]], "relaxed_positions_A": [[-5.76, 2.93, 6.71], [-4.32, 1.47, 7.54], [-5.76, 1.47, 9.23], [-4.32, 5.86, 10.08], [-5.76, 2.93, 11.76], [-4.32, 1.47, 12.61], [-5.76, 1.47, 14.31], [-4.32, 5.86, 15.14], [-5.74, 5.86, 16.83], [-4.31, 1.47, 17.51], [-5.76, 0.0, 6.71], [-4.32, 4.4, 7.54], [-5.76, 4.4, 9.23], [-4.32, 2.93, 10.08], [-5.76, 5.86, 11.76], [-4.32, 4.4, 12.61], [-5.76, 4.39, 14.31], [-4.33, 2.93, 15.14], [-5.77, 2.91, 16.89], [-4.32, 4.37, 17.55], [-2.88, 2.93, 6.71], [-1.44, 1.47, 7.54], [-2.88, 1.47, 9.23], [-1.44, 5.86, 10.08], [-2.88, 2.93, 11.76], [-1.44, 1.47, 12.61], [-2.88, 1.46, 14.3], [-1.44, 0.01, 15.14], [-2.88, 0.0, 16.86], [-1.45, 1.49, 17.55], [-2.88, 0.0, 6.71], [-1.44, 4.4, 7.54], [-2.88, 4.4, 9.23], [-1.44, 2.93, 10.08], [-2.88, 5.86, 11.76], [-1.44, 4.4, 12.61], [-2.88, 4.4, 14.3], [-1.44, 2.93, 15.14], [-2.88, 2.93, 16.81], [-1.45, 4.39, 17.51], [-8.64, 2.93, 6.71], [-7.2, 1.47, 7.54], [-8.64, 1.47, 9.23], [-7.2, 5.86, 10.08], [0.0, 2.93, 11.76], [-7.2, 1.47, 12.61], [-8.64, 1.47, 14.31], [-7.2, 5.86, 15.15], [-0.02, -0.0, 16.83], [-7.21, 1.4, 17.62], [-8.64, 0.0, 6.71], [-7.2, 4.4, 7.54], [-8.64, 4.4, 9.23], [-7.2, 2.93, 10.08], [0.0, 5.86, 11.76], [-7.2, 4.4, 12.61], [-8.64, 4.39, 14.31], [-7.2, 2.93, 15.18], [-8.63, 2.94, 16.89], [-7.19, 4.46, 17.63], [-4.34, 3.93, 29.12], [-4.34, 0.99, 28.88], [-2.89, 0.02, 26.7], [-5.78, 4.9, 26.83], [-4.33, 3.93, 24.39], [-4.33, 1.0, 24.39], [-2.89, 0.03, 22.1], [-5.76, 5.01, 22.0], [-4.24, 4.14, 19.71], [-4.4, 1.18, 19.67], [-7.22, 0.02, 29.12], [-7.22, 2.94, 28.88], [-5.77, 1.97, 26.7], [-0.02, 1.0, 26.83], [-7.21, 0.03, 24.39], [-7.21, 2.96, 24.39], [-5.76, 2.03, 22.02], [-8.63, 0.95, 22.01], [-7.2, 0.04, 19.62], [-7.23, 2.97, 19.78], [-1.46, 1.97, 29.12], [-1.46, 4.9, 28.88], [-0.01, 3.92, 26.7], [-2.9, 2.95, 26.83], [-1.45, 1.98, 24.39], [-1.45, 4.91, 24.39], [-0.01, 3.9, 22.02], [-2.88, 2.95, 21.99], [-1.53, 1.74, 19.71], [-1.39, 4.68, 19.67]], "largest_force_eV_per_A": 0.025}, "run_times": ["structure search with the learned potential PET-MAD and D3 (90 atoms): 124 s on 16 vCPUs (AMD EPYC).", "r²SCAN+rVV10 relaxation of a slab in our DFT code, 2 runs (30 to 90 atoms): 79 to 332 s each on 16 vCPUs (AMD EPYC, Intel Xeon).", "r²SCAN+rVV10 single point of a slab in our DFT code, 2 runs (30 to 90 atoms): 63 to 349 s each on 16 vCPUs (AMD EPYC, Intel Xeon).", "r²SCAN+rVV10 relaxation of a slab in our DFT code (60 atoms): 34 s on 16 vCPUs (AMD EPYC).", "r²SCAN+rVV10 single point of a slab in our DFT code (60 atoms): 76 s on 16 vCPUs (Intel Xeon)."]}